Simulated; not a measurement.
{"material": "HfO2 with Ce on 6.25% of the cation sites, stress-free", "wanted": "its permittivity, stiffness and piezoelectric constants", "series": ["Fluorite oxides with 2 Ce on cation sites, in a cell of 32 formula units, stress-free: the host changes", "HfO2 with 2 X on cation sites, in a cell of 32 formula units, stress-free: the element X changes", "HfO2 with n Ce on cation sites, in a cell of 32 formula units, stress-free: the number n changes", "HfO2 with 2 Ce on cation sites, in a cell of 32 formula units, stress-free: the dopants' arrangement changes"], "method": "Plane-wave PAW DFT in our DFT code, at 0 K, in a neutral periodic cell of 32 formula units, Hf30Ce2O64, with a smooth cutoff centred at 570 eV (510 in HSE06). Structures were searched with the learned potential PET-MAD, and relaxed on the forces of r²SCAN+rVV10. The cations are in one fixed quasi-random arrangement. The search for the tetragonal phase leans against forms in which Hf and Zr lose their eighth bond, so such a form can lie lower. The cell's edges are relaxed and its angles held, but for the monoclinic one. Values in r²SCAN, PBEsol, LDA and HSE06 are each relaxed again in that functional, on its own lattice. Gaps are between the last filled and the first empty level on four k-points that include Γ, after a search for lower electronic states. Optical permittivities and Born charges are by perturbation theory, on k-points that our DFT code refines. The ions' harmonic response, the stiffness and the Berry phases are by finite differences on the k-point (¼, ¼, ¼), and in HSE06 on those four points.", "definitions": "Permittivities are relative and at fixed strain, stiffnesses are at fixed field, and piezoelectric constants are the proper ones. All are those of one domain, with no part from moving walls, hopping defects or a change of phase. Axes 1, 2 and 3 are x, y and z, which lie along or near each cell's a, b and c. In the polar phase a is the long axis, and c points along the polarisation as counted from the fluorite structure. The tetragonal phase has a cell like the fluorite's, and its fourfold axis is that of its largest shift, which is usually a. d33f is along c, with the plane across it clamped. A mean is a third of the trace. The effective polar frequency is that at which one vibration with all the Born charges' strength would give the ions' part of the permittivity. The shifts are means along axis 3, for a field or a strain along it, and linearity is tested only there. Coordinations are Hoppe's effective ones.", "known_errors": ["Mean errors of r²SCAN+rVV10 against measurements at room temperature, with marks that were set beforehand: monoclinic and polar fluorites' static permittivity, 17% on 4 values (mark 25%); bulk yttria-stabilised zirconia's static permittivity, 21% on 4 values (mark 20%) and 44% on 1 change with doping, which misses; doped tetragonal and cubic films' static permittivity, 41% on 6 values (mark 25%), which misses; yttria-stabilised zirconia's optical permittivity, 9% on 1 value (mark 10%).", "For HfO2 and its alloys alone, the sizes were off by these amounts: static permittivity −31 to +145% (8 values).", "For ZrO2 and its alloys alone, the sizes were off by these amounts: static permittivity −11 to +27% (6 values); optical permittivity +9% (1 value).", "Laboratories differ by up to about half on these permittivities. Stiffnesses, piezoelectric constants, strained films and uncompensated vacancies weren't checked against measurements.", "Against denser k-meshes, in one or two doped cells, the semilocal permittivities, stiffnesses and e33 moved by 0.2% at most, and the shears' e by under 2%, but the one k-point splits tetragonal HfO2's two equal principal values by up to 6%.", "In 16 polar cells VASP, along our DFT code's patterns of shifts, differed on average by 2.9% in the ions' part of ε33, 3.7% in e33 and 0.6% in C33.", "In 3 doped hafnias, the standard deviation between two or three quasi-random arrangements was 0 to 2% in the monoclinic phase's mean static permittivity, 1 to 5% in the polar one's, 18 to 39% in the tetragonal one's and 7 to 43% in e33.", "In 5 doped zirconias, the standard deviation between two or three quasi-random arrangements was 0 to 1% in the monoclinic phase's mean static permittivity, 1 to 10% in the polar one's, 2 to 7% in the tetragonal one's and 3 to 32% in e33."], "doubts": ["Some of these results are doubtful; see the notes after them."], "phases": {"polar orthorhombic (Pca2₁)": {"mean_static_permittivity": {"r²SCAN+rVV10": 22.1, "r²SCAN": 22.9, "PBEsol": 23.6, "LDA": 22.4, "HSE06": 22.0}, "static_permittivity_11_22_33": {"r²SCAN+rVV10": [19.7, 23.8, 22.9], "r²SCAN": [20.2, 24.8, 23.6], "PBEsol": [21.0, 25.8, 23.9], "LDA": [20.0, 24.5, 22.6], "HSE06": [19.3, 23.6, 23.0]}, "mean_optical_permittivity": {"r²SCAN+rVV10": 4.88, "r²SCAN": 4.86, "PBEsol": 5.32, "LDA": 5.34, "HSE06": 4.49}, "e33_C_per_m2": {"r²SCAN+rVV10": -1.49, "r²SCAN": -1.35, "PBEsol": -1.42, "LDA": -1.56, "HSE06": -1.36}, "e31_C_per_m2": {"r²SCAN+rVV10": -1.55, "r²SCAN": -1.81, "PBEsol": -1.5, "LDA": -1.22, "HSE06": -1.86}, "e32_C_per_m2": {"r²SCAN+rVV10": -1.47, "r²SCAN": -1.47, "PBEsol": -1.41, "LDA": -1.37, "HSE06": -1.44}, "e15_C_per_m2": {"r²SCAN+rVV10": -0.2, "r²SCAN": -0.26, "PBEsol": -0.19, "LDA": -0.12, "HSE06": -0.29}, "e24_C_per_m2": {"r²SCAN+rVV10": 0.64, "r²SCAN": 0.63, "PBEsol": 0.68, "LDA": 0.72, "HSE06": 0.54}, "d33_pm_per_V": {"r²SCAN+rVV10": -2.4, "r²SCAN": -1.8, "PBEsol": -2.3, "LDA": -2.9, "HSE06": -1.8}, "d31_pm_per_V": {"r²SCAN+rVV10": -2.4, "r²SCAN": -3.7, "PBEsol": -2.5, "LDA": -1.2, "HSE06": -3.9}, "d32_pm_per_V": {"r²SCAN+rVV10": -1.8, "r²SCAN": -1.7, "PBEsol": -1.9, "LDA": -1.8, "HSE06": -1.5}, "d15_pm_per_V": {"r²SCAN+rVV10": -2.2, "r²SCAN": -3.0, "PBEsol": -2.2, "LDA": -1.2, "HSE06": -3.4}, "d24_pm_per_V": {"r²SCAN+rVV10": 6.7, "r²SCAN": 6.7, "PBEsol": 7.7, "LDA": 7.7, "HSE06": 5.6}, "d33f_pm_per_V": {"r²SCAN+rVV10": -3.79, "r²SCAN": -3.41, "PBEsol": -3.74, "LDA": -4.0, "HSE06": -3.36}, "C11_C22_C33_GPa": {"r²SCAN+rVV10": [394, 408, 396], "r²SCAN": [370, 406, 399], "PBEsol": [377, 390, 380], "LDA": [414, 409, 393], "HSE06": [366, 415, 407]}, "C23_C13_C12_GPa": {"r²SCAN+rVV10": [136, 120, 157], "r²SCAN": [135, 111, 146], "PBEsol": [133, 119, 152], "LDA": [143, 136, 171], "HSE06": [136, 107, 143]}, "C44_C55_C66_GPa": {"r²SCAN+rVV10": [96, 94, 134], "r²SCAN": [94, 87, 128], "PBEsol": [88, 87, 126], "LDA": [93, 96, 136], "HSE06": [96, 86, 128]}, "Hill_bulk_and_shear_moduli_GPa": {"r²SCAN+rVV10": [225, 115], "r²SCAN": [217, 112], "PBEsol": [217, 108], "LDA": [235, 114], "HSE06": [217, 113]}, "gap_eV": {"r²SCAN+rVV10": 2.39, "r²SCAN": 2.34, "PBEsol": 2.1, "LDA": 2.16, "HSE06": 4.13}, "lattice_constants_A": {"r²SCAN+rVV10": [5.252, 5.046, 5.073], "r²SCAN": [5.268, 5.058, 5.089], "PBEsol": [5.247, 5.045, 5.071], "LDA": [5.2, 5.006, 5.027], "HSE06": [5.265, 5.06, 5.088]}, "what_explains_them_in_r²SCAN+rVV10": {"volume_per_cation_site_A3": 33.61, "density_g_per_cm3": 10.282, "by_element": {"Ce": {"coordination": 6.7, "bond_A": 2.26, "bader_charge_e": 2.41, "mean_born_charge_e": 5.46, "shift_against_O_pm_per_MV_per_cm": 0.97, "shift_against_O_pm_per_percent_of_strain": -1.71}, "Hf": {"coordination": 6.8, "bond_A": 2.134, "bader_charge_e": 2.73, "mean_born_charge_e": 5.24, "shift_against_O_pm_per_MV_per_cm": 0.71, "shift_against_O_pm_per_percent_of_strain": -1.04}, "O": {"coordination": 3.4, "bond_A": 2.138, "bader_charge_e": -1.36, "mean_born_charge_e": -2.62}}, "largest_shear_stress_that_the_held_shape_leaves_GPa": 0.5, "anions'_mean_polar_shift_A": 0.28, "effective_polar_frequency_per_cm": 303, "ions'_part_of_the_permittivity_33": {"linear": 18.1, "between fields of ±1 MV/cm": 18.1}, "with_the_ions_clamped": {"e33_C_per_m2": 0.63, "C33_GPa": 445}, "ions'_part_of_e33_C_per_m2": {"linear": -2.12, "between strains of ±0.5%": -2.12}}}, "tetragonal (P4₂/nmc)": {"mean_static_permittivity": {"r²SCAN+rVV10": 73.6, "r²SCAN": 118.7, "PBEsol": 76.2, "LDA": 50.7, "HSE06": 79.0}, "static_permittivity's_principal_values": {"r²SCAN+rVV10": [18.4, 98.5, 103.9], "r²SCAN": [18.3, 165.1, 172.7], "PBEsol": [19.7, 100.6, 108.4], "LDA": [20.0, 62.3, 69.9], "HSE06": [18.5, 106.7, 111.6]}, "mean_optical_permittivity": {"r²SCAN+rVV10": 4.92, "r²SCAN": 4.89, "PBEsol": 5.37, "LDA": 5.41, "HSE06": 4.54}, "Hill_bulk_and_shear_moduli_GPa": {"r²SCAN+rVV10": [204, 71]}, "gap_eV": {"r²SCAN+rVV10": 2.73, "r²SCAN": 2.67, "PBEsol": 2.43, "LDA": 2.49, "HSE06": 4.38}, "lattice_constants_A": {"r²SCAN+rVV10": [5.192, 5.069, 5.073], "r²SCAN": [5.22, 5.081, 5.084], "PBEsol": [5.182, 5.067, 5.07], "LDA": [5.114, 5.025, 5.03], "HSE06": [5.204, 5.079, 5.082]}, "share_of_Hf_and_Zr_with_eight_bonds_of_those_that_vacancies_allow": {"r²SCAN+rVV10": 1.0, "r²SCAN": 1.0, "PBEsol": 1.0, "LDA": 1.0, "HSE06": 1.0}, "what_explains_them_in_r²SCAN+rVV10": {"volume_per_cation_site_A3": 33.38, "density_g_per_cm3": 10.351, "by_element": {"Ce": {"coordination": 7.6, "bond_A": 2.29, "bader_charge_e": 2.42, "mean_born_charge_e": 5.34, "shift_against_O_pm_per_MV_per_cm": 2.42}, "Hf": {"coordination": 6.6, "bond_A": 2.142, "bader_charge_e": 2.74, "mean_born_charge_e": 5.31, "shift_against_O_pm_per_MV_per_cm": 3.82}, "O": {"coordination": 3.3, "bond_A": 2.15, "bader_charge_e": -1.36, "mean_born_charge_e": -2.66}}, "anions'_mean_tetragonal_shift_along_a_b_c_A": [0.26, 0.0, 0.04], "effective_polar_frequency_per_cm": 152, "ions'_part_of_the_permittivity_33": {"linear": 93.6, "between fields of ±1 MV/cm": 91.5}}}, "monoclinic (P2₁/c)": {"mean_static_permittivity": {"r²SCAN+rVV10": 18.2, "r²SCAN": 18.6, "PBEsol": 19.2, "LDA": 18.3, "HSE06": 17.8}, "static_permittivity's_principal_values": {"r²SCAN+rVV10": [15.2, 18.9, 20.6], "r²SCAN": [15.6, 19.2, 21.1], "PBEsol": [16.0, 19.7, 21.8], "LDA": [15.2, 18.9, 20.9], "HSE06": [15.2, 18.2, 20.0]}, "mean_optical_permittivity": {"r²SCAN+rVV10": 4.71, "r²SCAN": 4.68, "PBEsol": 5.11, "LDA": 5.14, "HSE06": 4.33}, "Hill_bulk_and_shear_moduli_GPa": {"r²SCAN+rVV10": [181, 97]}, "gap_eV": {"r²SCAN+rVV10": 2.46, "r²SCAN": 2.4, "PBEsol": 2.17, "LDA": 2.24, "HSE06": 4.18}, "lattice_constants_A": {"r²SCAN+rVV10": [5.288, 5.121, 5.206], "r²SCAN": [5.325, 5.145, 5.202], "PBEsol": [5.298, 5.128, 5.197], "LDA": [5.238, 5.079, 5.163], "HSE06": [5.331, 5.156, 5.191]}, "what_explains_them_in_r²SCAN+rVV10": {"angles_deg": [90.0, 90.0, 99.1], "volume_per_cation_site_A3": 34.8, "density_g_per_cm3": 9.93, "by_element": {"Ce": {"coordination": 6.7, "bond_A": 2.246, "bader_charge_e": 2.41, "mean_born_charge_e": 5.45, "shift_against_O_pm_per_MV_per_cm": 0.57}, "Hf": {"coordination": 6.7, "bond_A": 2.129, "bader_charge_e": 2.72, "mean_born_charge_e": 5.17, "shift_against_O_pm_per_MV_per_cm": 0.52}, "O": {"coordination": 3.4, "bond_A": 2.136, "bader_charge_e": -1.35, "mean_born_charge_e": -2.59}}, "effective_polar_frequency_per_cm": 338, "ions'_part_of_the_permittivity_33": {"linear": 14.0, "between fields of ±1 MV/cm": 14.1}}}}, "changes": {"from": "HfO2, stress-free", "the polar phase's mean static permittivity": {"r²SCAN+rVV10": 1.2, "r²SCAN": 1.3, "PBEsol": 1.3, "LDA": 1.3, "HSE06": 1.2, "methods_agree_on_the_sign": "yes"}, "the polar phase's e33, in C/m²": {"r²SCAN+rVV10": -0.09, "r²SCAN": -0.08, "PBEsol": -0.08, "LDA": -0.09, "HSE06": -0.06, "methods_agree_on_the_sign": "yes"}, "the polar phase's d33 with its plane clamped, in pm/V": {"r²SCAN+rVV10": -0.37, "r²SCAN": -0.31, "PBEsol": -0.32, "LDA": -0.36, "HSE06": -0.25, "methods_agree_on_the_sign": "yes"}, "the tetragonal phase's mean static permittivity": {"r²SCAN+rVV10": -6.0, "r²SCAN": -3.4, "PBEsol": -9.2, "LDA": -5.5, "HSE06": -2.3, "methods_agree_on_the_sign": "yes"}, "the monoclinic phase's mean static permittivity": {"r²SCAN+rVV10": 0.9, "r²SCAN": 1.0, "PBEsol": 1.0, "LDA": 0.8, "HSE06": 0.8, "methods_agree_on_the_sign": "yes"}}, "r²SCAN+rVV10_structure_of_the_polar_phase": {"cell_A": [[10.503, 0.0, 0.0], [0.0, 10.092, 0.0], [0.0, 0.0, 10.145]], "fractional_positions": {"Ce": "0.9896 0.9992 0.9948; 0.7598 0.4974 0.7461", "Hf": "0.9841 0.9903 0.5004; 0.0181 0.7567 0.7475; 0.0174 0.7574 0.2488; 0.9849 0.4898 0.0024; 0.9860 0.4904 0.4964; 0.0170 0.2613 0.7484; 0.0158 0.2612 0.2544; 0.7626 0.9900 0.7464; 0.7667 0.9903 0.2522; 0.7337 0.7620 0.0052; 0.7335 0.7604 0.4974; 0.7664 0.4917 0.2493; 0.7316 0.2599 0.0001; 0.7329 0.2541 0.4966; 0.4829 0.9923 0.0021; 0.4824 0.9895 0.5001; 0.5143 0.7609 0.7530; 0.5158 0.7583 0.2498; 0.4836 0.4917 0.0018; 0.4835 0.4892 0.5003; 0.5137 0.2541 0.7498; 0.5161 0.2580 0.2500; 0.2661 0.9897 0.7505; 0.2669 0.9911 0.2515; 0.2362 0.7547 0.9999; 0.2338 0.7574 0.4998; 0.2674 0.4902 0.7498; 0.2675 0.4915 0.2525; 0.2354 0.2626 0.0026; 0.2343 0.2565 0.5001", "O": "0.8634 0.8533 0.8714; 0.8828 0.8523 0.6239; 0.8681 0.8547 0.3757; 0.8781 0.8500 0.1297; 0.9400 0.5911 0.8228; 0.8227 0.5917 0.5533; 0.9374 0.5861 0.3128; 0.8148 0.5877 0.0653; 0.8737 0.3464 0.8793; 0.8855 0.3513 0.6195; 0.8660 0.3551 0.3746; 0.8830 0.3566 0.1276; 0.9287 0.0893 0.7993; 0.8123 0.0835 0.5607; 0.9347 0.0892 0.3178; 0.8103 0.0937 0.0747; 0.6150 0.8999 0.8766; 0.6305 0.8908 0.6249; 0.6162 0.8935 0.3761; 0.6319 0.8971 0.1273; 0.6795 0.6714 0.8282; 0.5741 0.6510 0.5791; 0.6844 0.6615 0.3181; 0.5664 0.6603 0.0720; 0.6086 0.3867 0.8789; 0.6268 0.3838 0.6191; 0.6169 0.3944 0.3733; 0.6331 0.3953 0.1254; 0.6827 0.1596 0.8188; 0.5662 0.1537 0.5710; 0.6820 0.1594 0.3189; 0.5635 0.1613 0.0701; 0.3679 0.8546 0.8757; 0.3826 0.8535 0.6249; 0.3662 0.8543 0.3751; 0.3855 0.8558 0.1251; 0.4354 0.5888 0.8216; 0.3188 0.5893 0.5696; 0.4349 0.5901 0.3219; 0.3180 0.5893 0.0726; 0.3647 0.3546 0.8746; 0.3824 0.3533 0.6248; 0.3673 0.3544 0.3753; 0.3835 0.3557 0.1258; 0.4297 0.0891 0.8212; 0.3162 0.0889 0.5721; 0.4337 0.0893 0.3211; 0.3137 0.0901 0.0712; 0.1236 0.8855 0.8693; 0.1333 0.8941 0.6234; 0.1164 0.8937 0.3753; 0.1411 0.8868 0.1289; 0.1866 0.6571 0.8187; 0.0687 0.6579 0.5700; 0.1840 0.6584 0.3218; 0.0667 0.6610 0.0679; 0.1191 0.3945 0.8760; 0.1344 0.3930 0.6257; 0.1190 0.3939 0.3763; 0.1345 0.4004 0.1274; 0.1757 0.1522 0.8291; 0.0672 0.1596 0.5680; 0.1840 0.1595 0.3213; 0.0687 0.1739 0.0775"}}, "notes_on_the_results": {"doubts": ["The methods disagree widely on the tetragonal phase's mean static permittivity: from 50.7 to 118.7."]}, "run_times": ["one phase's search with PET-MAD, and its r²SCAN+rVV10 relaxations in our DFT code, 6 runs (96 atoms): 307 to 519 s each on 4 vCPUs (AMD EPYC).", "r²SCAN+rVV10 relaxations and responses to fields and strains, for 3 phases, in our DFT code (96 atoms): 5,817 s on 8 vCPUs (AMD EPYC).", "the phases relaxed again in r²SCAN, in our DFT code, with steps from PET-MAD (96 atoms): 243 s on 4 vCPUs (AMD EPYC).", "r²SCAN relaxations and responses to fields and strains, for 3 phases, in our DFT code (96 atoms): 3,173 s on 8 vCPUs (AMD EPYC).", "the phases relaxed again in PBEsol, in our DFT code, with steps from PET-MAD (96 atoms): 187 s on 4 vCPUs (AMD EPYC).", "PBEsol relaxations and responses to fields and strains, for 3 phases, in our DFT code (96 atoms): 2,335 s on 8 vCPUs (AMD EPYC).", "the phases relaxed again in LDA, in our DFT code, with steps from PET-MAD (96 atoms): 192 s on 4 vCPUs (AMD EPYC).", "LDA relaxations and responses to fields and strains, for 3 phases, in our DFT code (96 atoms): 2,549 s on 8 vCPUs (AMD EPYC).", "HSE06 relaxations and responses to fields and strains, for 3 phases, in our DFT code (96 atoms): 534 s on one H200."]}